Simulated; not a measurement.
{"formula": "Mg3P2", "space_group": "Ia-3", "property": "band gap", "method": {"name": "HSE06, without phonons or spin–orbit coupling, but for the values that name the coupling", "program": "dft", "known_error": "In our tests on 150 semiconductors to which it gave 1 to 4 eV, HSE06 missed the measured gap by 0.3 eV on average, and was up to about 1 eV too narrow in ionic ones."}, "structure": {"cell": {"a": 12.011}, "sites": [["Mg", "48e", 0.1038, 0.1362, 0.6299], ["P", "8a", 0, 0, 0], ["P", "24d", 0.2737, 0, 0.25]], "relaxed_in": "r²SCAN", "starting_structure": "a measured one from the Crystallography Open Database"}, "values": {"band_gap_eV": 2.24, "gap_type": "direct", "valence_top_at": "Γ", "conduction_bottom_at": "Γ", "least_direct_gap_eV": 2.24, "band_gap_with_spin_orbit_eV": 2.22}, "measured": ["Measured: band gap 1.6 eV (approximate value)."], "ground_state": {"method": "r²SCAN", "program": "dft", "energy_above_hull_meV_per_atom": 0, "band_gap_eV": 1.97, "magnetic_order": "none"}, "notes_on_the_results": {"notes": ["The gap with spin–orbit coupling is HSE06's, less the 0.02 eV that the coupling takes from the gap in r²SCAN on this structure."]}, "run_times": {"this_property": ["HSE06 single point (40 atoms, 3×3×3 k-mesh): 25 s on 32 vCPUs (AMD EPYC).", "r²SCAN+SOC single point with band energies (40 atoms, 3×3×3 k-mesh, with a search for the band edges over many further k-points): 21 s on 16 vCPUs (AMD EPYC).", "Together these used 19 vCPU-minutes.", "Of these, the runs added for a study of the band edges with spin–orbit coupling (methods run: r²SCAN+SOC) used 5.6 vCPU-minutes.", "A calculation may also rest on runs that weren't added for it."]}}